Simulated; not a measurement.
{"conductor": "Cu (fcc)", "boundary": "Σ3 (110)/(114)[1-10] asymmetric tilt boundary", "disorientation_deg": 60.0, "series": ["The resistance of grain boundaries in Cu (fcc): the misorientation of the (111) twin, on other planes through [1-10]", "The resistance of the Σ3 (110)/(114)[1-10] asymmetric tilt boundary in cubic conductors"], "method": "Landauer transmission at zero bias between two semi-infinite perfect crystals, from plane-wave PAW DFT in our DFT code, in r²SCAN, PBEsol and LAK (the meta-GGA of Lebeda, Aschebrock and Kümmel), all on one structure. The junction's potential comes from a slab of 115 atoms, with about 15 Å or more of each crystal, k-points that span 38 Å or more, a Gaussian smearing of 0.1 eV and no search for lower electronic states. The program then solved that slab again with Fermi–Dirac occupations at 300 K, on k-points that it chose for an error of 1% in the resistance (370 inequivalent ones in r²SCAN, where the table of runs counts the first run's). Each crystal's potential comes from a bulk run of its own. The plane waves fade out smoothly around 450 eV in r²SCAN, 360 eV in PBEsol and 570 eV in LAK. The conductance per area, G, is averaged over the electrons' energies at 300 K, with the atoms at rest, and is summed over 995 inequivalent k-points in r²SCAN, which the program refined. With G₁ and G₂ the perfect crystals' ballistic conductances, the specific resistance is 1/G − (1/G₁ + 1/G₂)/2, a formula that takes the arriving electrons' directions to be randomised. 1 fΩ m² is 10⁻¹⁵ Ω m².", "structure_found_by": "The clean boundary is flat, ordered and at 0 K. 1,031 trials on interatomic potentials, ranked by the learned potential PET-MAD, proposed its forms. r²SCAN relaxed the best in a periodic bicrystal, whose boundaries are about 13 Å apart, and this is the lowest that ended soundly, or the simplest that ties with it. It was then set between two perfect crystals at r²SCAN's lattice, which were held at the offset of that bicrystal's grains, and r²SCAN relaxed the 18 Å between them again, in a slab with about 7 Å or more of each.", "tests": "On 15 ordered grain boundaries in 11 conductors, 25 Å of each crystal in the slab changed the resistance by at most 0.5%. Relaxing a region about 10 Å thicker around each of those boundaries changed its resistance by at most 2%. As a second code, SIESTA with TBtrans repeated 200 of our smaller ordered boundaries in PBEsol, on the same structures and by the same formula. Of those, 95 had a guest, and 183 were drawn at random. It gave no result on 2 more. Our DFT code's whole resistance differed from SIESTA's by a median 1.3%, and by at most 20%.", "lab_check": "This method missed its lab check. As a share of what measured polycrystals show for each boundary crossed, which is itself uncertain by up to twofold, the median resistance of clean coincidence boundaries was about 90% in Al, 20% in Cu and 20% in Ni. Against less certain measurements it was about 50% in Au and 80% in Mo. Aluminium's coherent twin resisted 9 times as much as in its one measurement, in each of two programs. Earlier studies by this method missed too, as real boundaries in bulk metals resisted more than the calculated ones.", "results": {"r²SCAN": {"specific_resistance_fOhm_m2": 0.0971, "conductance_per_fOhm_m2": 1.037, "perfect_crystal's_ballistic_conductance_per_fOhm_m2": {"lower grain": 1.17, "upper grain": 1.13}, "percent_of_channels_reflected": {"lower grain": 11.6, "upper grain": 8.5}, "percent_that_must_reflect_for_want_of_a_channel_at_the_same_wavevector_of_this_cell": {"lower grain": 7.0, "upper grain": 4.0}, "program's_estimate_of_the_k_sum's_error_in_the_conductance_percent": 0.4}, "PBEsol": {"specific_resistance_fOhm_m2": 0.0963, "conductance_per_fOhm_m2": 1.039, "perfect_crystal's_ballistic_conductance_per_fOhm_m2": {"lower grain": 1.17, "upper grain": 1.14}, "percent_of_channels_reflected": {"lower grain": 11.5, "upper grain": 8.51}, "percent_that_must_reflect_for_want_of_a_channel_at_the_same_wavevector_of_this_cell": {"lower grain": 7.0, "upper grain": 4.0}, "program's_estimate_of_the_k_sum's_error_in_the_conductance_percent": 0.3}, "LAK": {"specific_resistance_fOhm_m2": 0.1, "conductance_per_fOhm_m2": 1.031, "perfect_crystal's_ballistic_conductance_per_fOhm_m2": {"lower grain": 1.17, "upper grain": 1.13}, "percent_of_channels_reflected": {"lower grain": 11.9, "upper grain": 8.76}, "percent_that_must_reflect_for_want_of_a_channel_at_the_same_wavevector_of_this_cell": {"lower grain": 7.0, "upper grain": 4.0}, "program's_estimate_of_the_k_sum's_error_in_the_conductance_percent": 0.3}}, "range_across_methods_as_percent_of_their_mean": 3.9, "resistivity_that_one_such_boundary_across_a_line_every_10_nm_would_add_uOhm_cm": {"r²SCAN": 0.971, "PBEsol": 0.963, "LAK": 1.0}, "the_boundary": {"about": "In r²SCAN, for the clean boundary in the periodic bicrystal. A bond joins atoms within 3.05 Å. An atom is disturbed if its neighbours lie, as a root mean square, over a tenth of the shortest bond from their places in either grain.", "lattice_constants_A": [3.576, 3.576, 3.576], "energy_J_m2": 0.475, "excess_volume_A3_per_A2": 0.12, "repeat's_area_A2": 27.1, "the_boundary's_plane_is": "no mirror or glide plane", "disturbed_atoms_per_nm2": 29.5, "net_bonds_missing_per_nm2": 3.7, "shortest_distances_A": {"bicrystal": {"Cu–Cu": 2.42}, "bulk": {"Cu–Cu": 2.53}}}, "its_electrons": {"method": "r²SCAN", "percent_reflected_at_0.15_eV_below_the_Fermi_level_at_it_and_0.15_eV_above": [9.6, 10, 11], "least_and_most_Bader_charge_e": {"between_the_crystals": {"Cu": [-0.03, 0.03]}, "in_the_lower_crystal": {"Cu": 0.0}}}, "structure": {"repeat_in_the_plane_A": [[2.5284, 0.0, 0.0], [0.0, 10.727, 0.0]], "lower_crystal": {"fills_the_heights_below_A": 4.072, "vectors_A": [[-2.5284, 0.0, 0.0], [0.0, -3.5757, 0.0], [1.2642, 1.7878, 1.2642]], "atoms_A": [["Cu", 1.896, 0.894, 5.968]]}, "atoms_between_A": [["Cu", 0.632, 9.836, 4.705], ["Cu", 0.632, 6.251, 4.707], ["Cu", 0.632, 2.685, 4.709], ["Cu", 1.896, 0.913, 5.968], ["Cu", 1.896, 8.032, 5.959], ["Cu", 1.896, 4.465, 5.968], ["Cu", 0.632, 9.836, 7.211], ["Cu", 0.632, 6.224, 7.239], ["Cu", 0.632, 2.715, 7.254], ["Cu", 1.896, 7.987, 8.461], ["Cu", 1.896, 0.941, 8.482], ["Cu", 1.896, 4.483, 8.549], ["Cu", 0.632, 9.805, 9.665], ["Cu", 0.632, 2.773, 9.828], ["Cu", 0.632, 6.189, 9.841], ["Cu", 1.896, 8.001, 10.922], ["Cu", 1.896, 0.839, 10.933], ["Cu", 1.896, 4.615, 11.357], ["Cu", 0.632, 9.689, 12.137], ["Cu", 0.632, 2.555, 12.253], ["Cu", 0.632, 6.758, 12.634], ["Cu", 1.896, 0.625, 13.394], ["Cu", 0.632, 4.539, 13.641], ["Cu", 1.896, 8.667, 13.999], ["Cu", 0.632, 2.275, 14.68], ["Cu", 1.896, 6.356, 14.859], ["Cu", 0.632, 10.486, 15.352], ["Cu", 1.896, 4.045, 15.814], ["Cu", 0.632, 8.137, 16.157], ["Cu", 1.896, 1.56, 16.675], ["Cu", 0.632, 5.804, 17.032], ["Cu", 1.896, 9.917, 17.466], ["Cu", 0.632, 3.382, 17.887], ["Cu", 1.896, 7.562, 18.301], ["Cu", 0.632, 0.984, 18.755], ["Cu", 1.896, 5.173, 19.138], ["Cu", 0.632, 9.335, 19.581], ["Cu", 1.896, 2.785, 19.994], ["Cu", 0.632, 6.953, 20.412], ["Cu", 1.896, 0.395, 20.849], ["Cu", 0.632, 4.571, 21.248], ["Cu", 1.896, 8.737, 21.681], ["Cu", 0.632, 2.187, 22.101]], "upper_crystal": {"fills_the_heights_above_A": 22.31, "vectors_A": [[2.5284, 0.0, 0.0], [0.0, 10.727, 0.0], [-1.2642, 4.1716, 0.4214]], "atoms_A": [["Cu", 1.896, 5.161, 19.15]]}}, "run_times": ["r²SCAN relaxation between two leads, in our DFT code (78 atoms): 14 s on one H200.", "r²SCAN transmission in our DFT code (115 atoms): 267 s on one H200.", "PBEsol transmission in our DFT code (115 atoms): 190 s on one H200.", "LAK transmission in our DFT code (115 atoms): 574 s on one H200."]}